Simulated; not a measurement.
{"formula": "RbNa2NpCl6", "space_group": "R3", "property": "magnetic ground state among collinear orders", "method": {"name": "r²SCAN+rVV10", "program": "dft", "known_error": "On compounds of Ce, Yb and the actinides in our tests, it told rightly whether a magnet has a net moment or is an antiferromagnet in 29 of 41, and gave moments to 30 of 43 that have no magnetic order."}, "notes": ["The moments are spins alone, and a site's is that within a sphere whose radius is about 0.4 of its atom's shortest bond.", "The values with spin–orbit coupling rest on a further run, with no atom moved and the spins started along c. All the others leave it out. A small change in an actinide's spin doesn't show that the coupling matters little.", "A partly filled 5f shell has several states in r²SCAN, and a calculation can end in one that is up to 0.1 eV per atom above the lowest, with another gap and another ranking of the magnetic orders.", "The moments on neptunium are the spins alone, without the orbital moment, which opposes the spin and is usually as large or larger. The real moments on neptunium, and their order, may be quite different, or they may vanish.", "r²SCAN puts the filled 5f levels of neptunium too high and the empty ones too low, so the real gap may be much wider than r²SCAN's, as it was by 1.5 to 2 eV in our tests of three dioxides."], "caution": "Some of these results are doubtful; see the notes after them.", "values": {"magnetic_order": "ferromagnetic", "kind_of_order_is_decided_in_this_method": false, "net_moment_μB_per_formula_unit": 4.0, "magnetisation_T": 0.16, "site_moments_μB": {"Np": 3.7}, "with_spin_orbit": {"sizes_of_spin_moments_μB": {"Np": 3.56}, "net_spin_moment_μB_per_formula_unit": 3.88}, "without_it_on_the_same_k_points": {"sizes_of_spin_moments_μB": {"Np": 3.7}, "net_spin_moment_μB_per_formula_unit": 4.0}, "list_of_orders": [{"order": "spins opposed in none of the Np–Np pairs at 7.17 Å and all at 7.67 Å", "energy_meV_per_magnetic_atom": -0.5}, {"order": "spins opposed in 2/3 of the Np–Np pairs at 7.17 Å and 1/3 at 7.67 Å", "energy_meV_per_magnetic_atom": -0.5}, {"order": "spins opposed in 2/3 of the Np–Np pairs at 7.17 Å and 2/3 at 7.67 Å", "energy_meV_per_magnetic_atom": -0.5}, {"order": "parallel spins", "energy_meV_per_magnetic_atom": 0}]}, "structure": {"cell": {"a": 7.171, "c": 19.383}, "sites": [["Rb", "3a", 0, 0, 0], ["Na", "3a", 0, 0, 0.2105], ["Na", "3a", 0, 0, 0.7242], ["Np", "3a", 0, 0, 0.5265], ["Cl", "9b", -0.0025, 0.322, 0.1269], ["Cl", "9b", 0.1006, 0.7497, 0.2894]], "relaxed_in": "r²SCAN+rVV10", "starting_structure": "a calculated one from the Alexandria database"}, "ground_state": {"method": "r²SCAN+rVV10", "program": "dft", "energy_above_hull_meV_per_atom": 62}, "notes_on_the_results": {"notes": ["By their coarse meshes of k-points, the list's energies can be several meV off.", "The magnetic order is undecided, since the lowest states are too close to rank with confidence. One of them has opposed spins and no net moment, and the values are for another. The spins lie 7.2 Å or more apart and hardly couple, so they would be paramagnetic at all but the lowest temperatures.", "This is the lowest state found from four collinear starts. The list's distances and energies, per Np, are from rougher runs with fewer k-points, on the structure relaxed from parallel spins. With the full k-points, and relaxed only where that promised a gain, the best other state lies 0.1 meV per Np higher."]}}